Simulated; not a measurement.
{"formula": "RbFeZrS3", "space_group": "Cmcm", "property": "magnetocrystalline anisotropy and orbital moments", "method": {"name": "r²SCAN with spin–orbit coupling, in the projected form, by second variation, summed by tetrahedra", "program": "dft", "known_error": "On 20 ferromagnetic metals in our tests, given their measured structures and orders, it had the measured easy direction for 16 and the anisotropy constant within a factor of two for 10, but another order can reverse its sign. r²SCAN has no unique form for spins that can tilt. On 60 random magnets with small cells, in the DFT code but with smearing, older PAW data and coarser k-meshes, the spin–orbit part in its multicollinear form, which we trust less, differed from the projected form's by a median of 21%, and had the other sign for 6. In the projected form, second variation came within 10% of self-consistent runs for 56 of the 58 of those that had both."}, "notes": ["The anisotropy field is 2K/M, the magnetic hardness is √(K/μ₀M²), and the bound on the energy product is for a coercivity as large as that field.", "The anisotropy is for 0 K, and includes the dipolar energy. We haven't tested the orbital moments against measurements.", "An element's sites are numbered as they come in the structure.", "The remaining notes are on the crystal's structure and ground state.", "Without a U, r²SCAN can turn an insulating sulfide or selenide with moments into a metal, as r²SCAN did GaV₄S₈ in our tests, though most such metals had no gap in HSE06 either.", "r²SCAN can give a metal moments that are too large, or that the real one lacks, and can choose the wrong order."], "caution": "Some of these results are doubtful; see the notes after them.", "structure": {"cell": {"a": 3.77, "b": 14.923, "c": 9.809}, "sites": [["Rb", "4c", 0, 0.2574, 0.25], ["Fe", "4c", 0, 0.5306, 0.25], ["Zr", "4a", 0, 0, 0], ["S", "4c", 0, 0.9379, 0.25], ["S", "8f", 0, 0.3847, 0.5554]], "relaxed_in": "r²SCAN", "starting_structure": "a calculated one from the Alexandria database"}, "values": {"anisotropy_constant_MJ_per_m3": 0.13, "anisotropy_energy_meV_per_magnetic_atom": 0.11, "easy_axis": "a", "hard_axis": "b", "direction_is_clear_of_the_k_point_error": true, "anisotropy_field_T": 1.3, "magnetic_hardness_parameter": 1.58, "bound_on_the_energy_product_kJ_per_m3": 13, "spin_magnetisation_T": 0.25, "orbital_moments_μB": {"spins along a": {"Fe": 0.073, "Zr": -0.01}, "spins along c": {"Fe": 0.084, "Zr": -0.009}}}, "ground_state": {"method": "r²SCAN", "program": "dft", "energy_above_hull_meV_per_atom": 0, "magnetic_order": "ferromagnetic", "kind_of_order_is_decided_in_this_method": false}, "notes_on_the_results": {"notes": ["Spin–orbit coupling is added to the collinear state by second variation. In r²SCAN the spin moments within atomic spheres are Fe 2.86, Zr −0.17, S1 0.07, S2 0.04 μB.", "The easiest direction is a. Spins along c cost 0.110 meV per magnetic atom more, and along b, the hardest, 0.213. The barrier between the first two is K = 0.127 MJ/m³, to within about 0.053 from the k-points and how they are summed.", "In meV per magnetic atom, the energy along c less that along a is made of −0.004 from spin–orbit coupling in second variation with smearing, +0.092 from removing the smearing and +0.022 from the dipolar fields between the atoms (without a sample's shape). Half the change in each element's spin–orbit energy is Rb +0.002, Fe −0.035, Zr +0.010, S +0.021. That splits what two elements cause together equally between them, and would add up to the first part if second order were exact. The shares leave out what removing the smearing adds, so they are at best a rough guide to which element causes the anisotropy.", "Orbital moments are means over a site's atoms, projected on orthogonalised (Löwdin) atomic orbitals, in second variation, and positive where parallel to the atom's spin.", "The elements' parts nearly cancel, so second variation may be far off a self-consistent result.", "The dipolar part is summed over the spin density of the run without spin–orbit coupling. It leaves out each atom's field on itself, taking an atom to be all the points that lie nearest to it. With touching spheres as the atoms, it would be +0.025 meV per magnetic atom, in place of +0.022.", "In its projected form, r²SCAN sees the spin density only along the direction that is being tested, so a tilt of the spins away from that direction has no exchange field.", "The finest k-mesh has 1,152 points. The directions' energies are summed on it by tetrahedra, which have no smearing but converge more slowly with the k-mesh. The density, the spin and orbital moments and the elements' shares have a Gaussian smearing of 0.1 eV. The PAW data and the cutoff, of 561 eV, are the defaults of the DFT code.", "The remaining notes are on the crystal's structure and ground state.", "The magnetic order is undecided, since the lowest states are too close to rank with confidence.", "The gap depends on the order: in r²SCAN and on the same k-points, another state, with opposed spins and no net moment, has a gap of 0.27 eV."]}, "run_times": {"this_property": ["r²SCAN single point (12 atoms, 144 k-points, spin-polarised): 39 s on 4 vCPUs (Intel Xeon).", "NumPy and SciPy, dipolar sum over the spin density: 12 s on 4 vCPUs (Intel Xeon).", "r²SCAN single point with force-theorem magnetic anisotropy, continued from the converged state (12 atoms, 144 k-points, 1,152-point k-mesh for the non-self-consistent bands, spin-polarised): 4.6 min on 4 vCPUs (Intel Xeon).", "Together these used 22 vCPU-minutes."]}}